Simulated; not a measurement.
{"formula": "CaY2Ni4In2", "space_group": "C2/m", "property": "orbital make-up of the electronic states", "method": {"name": "r²SCAN, with Löwdin's projections of the states", "program": "our DFT code", "known_error": "In our tests on 61 crystals, our DFT code and VASP agreed within 0.05 eV on a centre and 1 point on a share nine times in ten, but another choice of orbitals often changes a share by 10 to 60% of itself, and typically moves a centre by 0.1 eV, or by 0.3 for an early metal's d and 0.7 for a metal's p."}, "notes": ["Our DFT code projects the states on free atoms' orbitals, made orthogonal by Löwdin's method, and our own script averages over energy, so counts and shares are approximate.", "A shell's centre is the mean energy of the middle 80% of its filled states, over all its element's atoms, and its marks are the means around their 10% and 90% points. Its count includes its share of the bonds, so a formally empty shell has one too.", "Energies are from the Fermi level, and states are counted down to −12 eV, or −17 for Y 4d, In 5s and In 5p. A shell may have gaps between its marks, so its centre is a mean and needn't be a level. Weight in a distant band can pull a mark far out, and the centre too.", "Densities of states are of both spins, and are converged to about 5%, except beside narrow peaks and in dips. Those at the Fermi level are averaged over about 0.1 eV, so beside a steep edge they take in its tail.", "The rest of the states lies in shells that aren't named, such as most elements' outer s, or in no orbital, as between the atoms. Most metals' empty p shells aren't projected on, so their neighbours' counts and shares take in part of that weight.", "The empty d shell of Ca is projected on for the shares, and not for the counts.", "The d shells of Ca and Y are wide enough to take in part of the neighbours' states, so their weight in the filled states and at the Fermi level can be too high.", "These states are calculated without spin–orbit coupling, which would split In 5p."], "values": {"filled_shells": {"Y 4d": {"electrons_per_atom": 2.1, "centre_eV": -2.09, "lower_mark_eV": -4.9, "upper_mark_eV": -0.4}, "Ni 3d": {"electrons_per_atom": 8.9, "centre_eV": -1.7, "lower_mark_eV": -2.6, "upper_mark_eV": -0.8}, "In 5s": {"electrons_per_atom": 1.3, "centre_eV": -6.27, "lower_mark_eV": -7.7, "upper_mark_eV": -2.7}, "In 5p": {"electrons_per_atom": 2.7, "centre_eV": -2.59, "lower_mark_eV": -4.6, "upper_mark_eV": -0.5}}, "states_at_the_fermi_level_per_eV_per_atom": 0.61, "mean_states_per_eV_per_atom_in_ranges_from_the_fermi_level": {"−1.5 to 0 eV": 1.26, "−0.3 to 0 eV": 0.63, "0 to 0.3 eV": 0.56, "0 to 1.5 eV": 0.66}, "shares_at_the_fermi_level_percent": {"Ni 3d": 40, "Y 4d": 23, "In 5p": 20, "Ca 3d": 4, "In 5s": 1, "the rest": 12}, "states_at_the_fermi_level_per_eV_per_atom_of_its_element": {"Ca 3d": 0.22, "Y 4d": 0.64, "Ni 3d": 0.54, "In 5s": 0.035, "In 5p": 0.55}}, "structure": {"cell": {"a": 10.101, "b": 4.233, "c": 8.363, "beta": 95.52}, "sites": [["Ca", "2a", 0, 0, 0], ["Y", "4i", 0.3734, 0, 0.6183], ["Ni", "4i", 0.0806, 0, 0.6144], ["Ni", "4i", 0.2634, 0, 0.919], ["In", "4i", 0.3225, 0, 0.2248]], "relaxed_in": "r²SCAN", "starting_structure": "a calculated one from the Open Quantum Materials Database"}, "ground_state": {"method": "r²SCAN", "program": "our DFT code", "energy_above_hull_meV_per_atom": 97, "magnetic_order": "none"}, "notes_on_the_results": {"notes": ["Within 1.5 eV of the Fermi level the density of states, per eV and atom and averaged over about 0.1 eV, is highest (2.61) at the lower end of that range. Within 1.5 eV of the Fermi level it is lowest (0.54) at +0.20 eV."]}, "run_times": {"this_property": ["Our DFT code, r²SCAN single point with density of states, 2 runs (9 atoms, 405 k-points, 2,312-point k-mesh for the density of states): 40 to 49 s each on 16 vCPUs (AMD EPYC).", "Of these, the runs added for the analysis of the shells (methods run: r²SCAN) used 11 vCPU-minutes.", "Of these, the runs added for the analysis of the Fermi level (methods run: r²SCAN) used 13 vCPU-minutes.", "A calculation may also rest on runs that weren't added for it."]}}